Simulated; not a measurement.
{"formula": "CeRh3", "space_group": "Pm-3m", "property": "relaxed structure and ground state", "method": {"name": "r²SCAN+D4", "program": "dft", "in_general": "The crystal is relaxed with density functional theory in a plane-wave PAW code, using r²SCAN+D4, with spin. That is r²SCAN, a meta-GGA functional, with the D4 correction for dispersion forces. DFT starts from a learned potential's guess (PET-MAD or PET-OMat) where that lies near the starting structure, and from the starting structure too where the guess goes far. A few collinear magnetic orders are tried wherever a moment survives, and the relaxation keeps the starting symmetry unless such an order lowers it. All this is at 0 K, for perfectly ordered crystals, without zero-point energy, spin–orbit coupling or a Hubbard U. D4 adds an attraction between pairs of atoms, whose strength goes by their elements, their numbers of neighbours and their estimated charges, and a term for triples. For many elements the pairs' strength can change abruptly with the number of neighbours, which put steps of up to 40 meV per atom in the energies of their measured crystals as we scaled the cells. Such steps turned up with Be, Na, Mg, K, Ca, Cr, Mn, Fe, Co, Ni, Rb, Sr, Tc, Ru, Pd, In, Sn, Cs, Ba, Eu, Re, Os, Tl and Pb, though seldom with some of them. Smaller ones, of up to about 7 meV per atom, also turned up with some of the other elements, most often Mo and W."}, "notes": ["r²SCAN leaves the 4f electron of trivalent Ce at the Fermi level, which can make an insulator a metal. A partly filled 4f shell has several states in r²SCAN, and a calculation can end in one that is up to 0.1 eV per atom above the lowest."], "values": {"volume_Å3_per_atom": 16.21, "density_g_per_cm3": 11.49, "formation_energy_eV_per_atom": -0.647, "band_gap_eV": 0.0, "magnetic_order": "none"}, "structure": {"cell": {"a": 4.018}, "sites": [["Ce", "1a", 0, 0, 0], ["Rh", "3c", 0, 0.5, 0.5]], "relaxed_in": "r²SCAN+D4", "starting_structure": "a measured one from the Crystallography Open Database", "before_relaxation": {"space_group": "Pm-3m", "cell": {"a": 4.023}, "sites": [["Ce", "1a", 0, 0, 0], ["Rh", "3c", 0, 0.5, 0.5]]}}, "measured": ["Measured at an unlisted temperature: a = 4.023 Å (Harris et al., Journal of the Less-Common Metals 29, 299, 1972; COD 1524497). The relaxed volume is 0.4% smaller."], "notes_on_the_results": {"notes": ["Relaxed CeRh₃: space group Pm-3m, 4 atoms in the primitive cell, 16.21 Å³ per atom, 11.49 g/cm³", "Neighbours: Ce has 12 Rh at 2.84 Å [cuboctahedron]. Rh has 4 Ce at 2.84 Å and 8 Rh at 2.84 Å [cuboctahedron].", "Formation energy: −0.647 eV per atom, from fcc Ce (space group Fm-3m) and fcc Rh (space group Fm-3m).", "Magnetism: no moments. No lower state came from starting with parallel or opposed spins. The first, coarse run had moments, which died in the relaxation.", "Band gap (r²SCAN+D4): none, so it is a metal. The density of states at the Fermi level, averaged over about 0.1 eV, is 0.77 per eV per atom."]}, "run_times": {"this_calculation": ["r²SCAN+D4 single point, 10 runs: from 7 s (4 atoms, 500 k-points, light settings) to 81 s (8 atoms, 216 k-points, spin-polarised, light settings) on 4 vCPUs (Intel Xeon), summing to 5.5 min.", "r²SCAN+D4 relaxation, 3 runs (4 atoms, 4 steps): from 66 s (9×9×9 k-mesh, spin-polarised) to 78 s (3,456 k-points) on 4 vCPUs (Intel Xeon), summing to 3.5 min.", "r²SCAN+D4 single point with band energies (4 atoms, 686 k-points, bands at 140 k-points): 17 s on 4 vCPUs (Intel Xeon).", "Together these used 37 vCPU-minutes."]}}